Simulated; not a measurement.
{"formula": "Hg3TeS2", "space_group": "Cc", "property": "point defect", "of": {"defect": "S vacancy", "site": ["S", "4a", 0.3907, 0.2595, 0.6401]}, "method": {"name": "HSE06 supercell at one k-point, with the atoms held where r²SCAN+rVV10 left them after a search in PBEsol, and corrected for its size", "program": "VASP 6.6.1, with our DFT code for the band gap and the permittivities, and pydefect 0.10.1 for the correction", "known_error": "Seven anion vacancies' levels were 0.5 eV from measured ones on average; those tests had no host whose gap r²SCAN closes."}, "caution": "Some of these results are doubtful; see the notes after them.", "values": {"host_band_gap_eV": 0.12, "stable_charges": [2, 1, 0], "further_charges_may_be_stable": true, "transition_levels": [{"charges": "+2/+1", "above_valence_band_eV": 0.11, "below_conduction_band_eV": 0.01, "kind": "shallow donor"}, {"charges": "+1/0", "above_valence_band_eV": 0.12, "below_conduction_band_eV": 0.0, "kind": "shallow donor"}]}, "structure": {"cell": {"a": 7.459, "b": 12.968, "c": 7.46, "beta": 109.43}, "sites": [["Hg", "4a", 0, 0.0798, 0], ["Hg", "4a", 0.0254, 0.2373, 0.5075], ["Hg", "4a", 0.0299, 0.3971, 0.0336], ["Te", "4a", 0.3967, 0.0842, 0.1377], ["S", "4a", 0.3907, 0.2595, 0.6401], ["S", "4a", 0.392, 0.4174, 0.1359]], "relaxed_in": "r²SCAN+rVV10", "starting_structure": "a calculated one from the Alexandria database"}, "ground_state": {"method": "r²SCAN+rVV10", "program": "our DFT code", "energy_above_hull_meV_per_atom": 43, "magnetic_order": "none"}, "notes_on_the_results": {"notes": ["Charges from +2 to 0 were calculated, in a supercell of 48 atoms whose images lie 11.4 Å apart. There, at one mean-value k-point, away from Γ, VASP relaxed nine defect structures with PBEsol, and then, with r²SCAN+rVV10, the best at each charge that the defect held. A relaxation stops, often at its first step in the second functional, once it is predicted to gain under 4 meV more in the first or 8 meV in the second, and that gain is counted. One that runs out of steps may have up to 50 meV left. The size correction (after Kumagai and Oba) uses a static permittivity taken as 22. In our DFT code's perturbation theory with r²SCAN a polar vibration is too near zero in frequency to fix the permittivity, and that vibration is taken as real and very soft. That functional gives this crystal next to no gap, so the permittivity is a rough one, from a coarse k-mesh that avoids the points of high symmetry. Of two sites it is on the one that is lowest at a charge of +2, by 0.00 eV in PBEsol. Its other charges were started only there, and on another site its levels may differ.", "VASP then ran HSE06 on two of the defect's structures and on the perfect cell, with the atoms held. Those are the states that were stable in r²SCAN or might become so, and the hybrid hasn't tested any other charge. The valence-band top is the perfect cell's highest level, moved by r²SCAN's step from its k-point to the true top, and the gap of 0.1 eV is HSE06's by our DFT code. Spin–orbit coupling is left out, and may narrow that gap by up to a few tenths of an eV.", "As the Fermi level rises through the gap, the defect's charge goes from +2 to +1, then 0. (+2/+1) is shallow: no deeper state of its electron was found, and a hydrogen-like model with a calculated band mass of 0.098 free-electron masses binds it by roughly 0.011 eV. (+1/0) is shallow: no deeper state of its electron was found, and a hydrogen-like model with a calculated band mass of 0.098 free-electron masses binds it by under 0.01 eV. No negative state was found to be stable in the gap.", "Counting from the valence-band top, the study from r²SCAN+rVV10's energies, in the same gap, has (+2/+1) shallow, about 0.011 eV from the conduction-band bottom by a hydrogen-like model; (+1/0) shallow, under 0.01 eV from the conduction-band bottom by a hydrogen-like model.", "At a charge of +2, its 4 nearest Hg (at first 2.53 to 2.59 Å away) move by 0.6 to 0.8 Å outwards.", "In HSE06 some of the charge is in a band at a charge of +1, so that state is left out.", "No run was made at a negative charge, since the search stops where PBEsol shows no level of the defect's own for more electrons, so such a state isn't ruled out.", "These further numbers aren't settled. A state at a charge of +1 isn't counted, since some of the charge is in a band. If it is counted, then by HSE06's own states, at +2 and +1, (+2/+1) lies 1.09 eV inside the conduction band. The energy of so spread an electron depends on the cell. At its one k-point, the perfect crystal's lowest empty level lies 1.31 eV above the conduction-band bottom, and the electron gains up to 0.10 eV by exchange with itself.", "With so narrow a gap in r²SCAN the bands are far from parabolic, so the band mass is rough, and so is a shallow level's depth.", "A shallow level's depth isn't the hybrid's own, since the model takes its mass and permittivity from the study in r²SCAN. The level (+2/+1) lies so near the valence-band top that the charge +2 may not be stable.", "In r²SCAN+rVV10 the crystal's bands meet or nearly do, so its step to the valence-band top is rough.", "The remaining notes are on the crystal's structure and ground state.", "The ground state's bands, in r²SCAN+rVV10, touch or overlap only slightly, and that functional can close a real gap."]}, "run_times": {"this_property": ["Our DFT code, r²SCAN single point, 2 runs (12 atoms): 14 s (3×3×3 k-mesh) and 5.9 min (288 k-points) on 4 vCPUs.", "Our DFT code, r²SCAN single point with band energies (12 atoms, 135 k-points, bands at 211 k-points): 4 s on one H100 GPU.", "Our DFT code, r²SCAN single point with band energies, 3 runs (12 atoms): from 24 s (135 k-points, bands at 16 k-points) to 31 s (135 k-points, bands at 15 k-points) on 4 vCPUs, summing to 82 s.", "Our DFT code, HSE06 single point with band energies, 2 runs (12 atoms, 60 k-points): 86 s (bands at 5 k-points) and 2.5 min (bands at 1 k-point) on 32 vCPUs.", "Our DFT code, r²SCAN DFPT permittivity and Born charges with their ground state (12 atoms, 3×3×3 k-mesh): 10 min on 4 vCPUs (Intel Xeon 6975P-C).", "Our DFT code, r²SCAN DFPT Γ-point phonons with their ground state (12 atoms, 3×3×3 k-mesh): 84 min on 4 vCPUs (AMD EPYC).", "pydefect, finite-size charge corrections, 9 runs: 2 to 3 s each on 4 vCPUs, summing to 22 s.", "Its runs, timed or not, include those on the perfect crystal, and the semilocal search for the defect's structures."]}}